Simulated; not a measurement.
{"material": "amorphous SiO₂/largely crystalline HfO₂ with an oxide layer of 75% Zr and 25% Y", "family": "dipole layers between amorphous silica and largely crystalline hafnia", "design": {"dopant": "Y", "codopant": "Zr", "share": 75}, "added_cations_1e14_per_cm2": {"Y": 1.81, "Zr": 5.44}, "method": "Learned potentials made this structure. NEP89 quenched the two films, and PET-MAD relaxed them, and then, with every mass set to 25 u, melted the middle of the stack at 5000 K, held it at 3200 K for 4.5 ps, cooled it to 1400 K in 9 ps and then to 100 K, and relaxed it. r²SCAN at 500 eV (PAW, Γ point, dipole correction) then relaxed it for up to 12 steps, towards 0.12 eV/Å. Atoms tagged 0 stayed where the potentials put them, and those tagged 2 moved as one body. The undoped stacks' and crystalline oxides' values were calculated beforehand in the DFT code, with the same PAW files. A threshold shift is the vacuum step of a blank, which is the same stack with a layer of HfO₂, less this stack's.", "check_against_measurements": "This method missed its check: for six elements, differences between mean shifts were 0.32 V off, where 0.25 was allowed and predicting no change gives 0.44. That supports a large change's direction, and not its size. The other quantities are unchecked. Measured with Y alone, in other stacks: −0.14 V for 0.1 nm of its oxide, and −0.22 V for 0.7 nm (Zheng et al., IEEE Transactions on Electron Devices, 2022). No measured shift was compared for Zr.", "limits": "There is no silicon channel, gate metal or fixed charge, and the layer was put at the interface by hand. The potentials have no explicit long-range electrostatics. PET-MAD's energies favour large dipoles more than r²SCAN's do, so it probably exaggerates differences between layers. The slab's free faces can set its gap. The melt's height is fixed by an assumed volume for each oxide, which the added thickness mostly repeats.", "note": "This is one small glass. Its step scatters from glass to glass by 0.6 to 1.2 V, depending on the layer, so only the mean of many is a prediction. A state's shares are as the DFT code divides it among the atoms, and another division would give other shares.", "zero_of_the_shifts": "The blank only adds HfO₂ to HfO₂, which should shift nothing, yet its vacuum step lies 0.26 ± 0.05 V from that of the stack with no layer, for an unknown cause. So the zero of these shifts is unsure by about that much, and those from the blank were mostly more negative than the measured ones. This layer's mean shift is negative from the blank and positive from the stack with no layer, so the calculation doesn't show which way it moves a threshold.", "threshold_shift_of_all_cells_V": {"mean": -0.12, "standard_error": 0.061, "cells": 127, "mean_from_the_stack_with_no_layer": 0.141}, "r2SCAN": {"vacuum_step_hafnia_less_silica_eV": -1.245, "slab_gap_eV": 4.239, "highest_filled_state_shares": {"O": 0.95, "Si": 0.0, "Hf": 0.05, "Zr": 0.0, "Y": 0.0}, "lowest_empty_state_shares": {"O": 0.44, "Si": 0.0, "Hf": 0.49, "Zr": 0.07, "Y": 0.0}, "threshold_shift_V": -0.415, "largest_force_left_eV_per_angstrom": 0.089, "dopants": {"Y": {"effective_coordination_number": 5.61, "oxygen_bond_angstrom": 2.278, "share_of_its_oxygens_on_Si": 0.25, "share_of_its_oxygens_on_Hf": 0.67}, "Zr": {"effective_coordination_number": 4.75, "oxygen_bond_angstrom": 2.045, "share_of_its_oxygens_on_Si": 0.38, "share_of_its_oxygens_on_Hf": 0.58}}, "Si_O_Si_bridges": 43, "oxygens_on_one_Si": 10, "O_O_bonds": 0}, "structure_from_the_learned_potentials": {"cell_angstrom": [10.5, 10.5, 29.0], "elements": "O O O O O O Si O O O O Si O Si O O O O O O Si Si O O O Si O O Si Si O O Si O O O Si Si O O O Si O Si O Si O O O O O Si Si Si O O Si Si O Si O Si O Si O O O Si O O O Si O Hf Hf O O Hf O Hf Hf O O Hf O O Hf O O O O O Hf Hf Hf O O O O O O Hf O Hf O O O Hf O Hf O Hf Hf Hf O O Hf O O O O O O Hf O O O O O O O O Hf O O O Hf Hf O O Hf Hf O O Zr Zr O O Zr O O Y Zr O O Zr O O O O Y O O O Zr O O", "tags": "01110010100100101010101110010100001011001011010001100111001001001101110112221122112222222111111122212222122211122111112121111222112112212122211111111111111111111111111", "positions_angstrom": [[5.513, 0.102, 5.53], [9.639, 0.549, 9.782], [0.256, 6.098, 11.736], [8.493, 5.858, 14.781], [1.048, 9.253, 6.294], [4.401, 6.578, 8.419], [4.344, 3.486, 9.668], [0.268, 1.223, 5.489], [7.362, 2.606, 14.165], [9.171, 1.807, 7.475], [7.974, 6.078, 5.361], [6.606, 3.453, 12.982], [6.774, 4.021, 6.34], [9.333, 6.546, 8.103], [8.221, 10.13, 12.012], [2.059, 8.61, 8.608], [10.026, 8.632, 10.93], [5.366, 3.629, 8.421], [9.249, 6.518, 9.696], [2.837, 3.448, 8.981], [5.011, 7.789, 9.348], [8.251, 4.642, 6.14], [4.306, 4.69, 10.768], [8.41, 7.001, 12.239], [5.053, 3.133, 13.446], [6.03, 10.327, 8.544], [4.247, 4.987, 6.376], [6.418, 0.372, 10.018], [10.263, 1.562, 8.628], [2.601, 8.523, 10.15], [8.074, 7.434, 7.548], [4.642, 2.486, 6.122], [9.298, 1.867, 5.855], [9.106, 3.44, 5.418], [2.624, 1.234, 12.828], [2.879, 0.58, 6.029], [5.916, 1.37, 11.219], [0.535, 4.66, 12.423], [4.71, 0.629, 8.004], [7.489, 8.835, 5.434], [5.765, 0.53, 12.626], [4.408, 0.924, 6.414], [2.781, 6.972, 10.677], [1.732, 0.534, 11.722], [7.22, 0.104, 7.491], [4.134, 6.217, 11.299], [5.75, 8.758, 8.307], [9.016, 5.047, 7.529], [2.831, 7.26, 6.473], [1.869, 1.431, 10.389], [2.005, 9.496, 11.28], [1.318, 0.357, 6.41], [1.547, 7.996, 7.2], [1.644, 2.982, 10.009], [1.532, 4.956, 13.71], [1.627, 3.818, 11.44], [7.268, 7.373, 6.115], [4.265, 6.544, 6.797], [4.613, 2.147, 10.568], [5.257, 3.793, 6.808], [1.049, 0.831, 7.947], [7.618, 6.363, 13.514], [5.643, 7.14, 6.154], [7.098, 10.354, 5.879], [6.885, 2.671, 11.571], [4.124, 8.998, 9.999], [0.276, 7.023, 7.483], [9.58, 10.198, 11.18], [4.01, 6.3, 12.891], [0.212, 3.0, 9.26], [8.124, 0.929, 5.217], [9.604, 7.078, 11.165], [4.099, 4.502, 18.278], [0.516, 1.833, 23.352], [0.517, 7.088, 23.35], [5.769, 2.986, 23.774], [2.222, 4.602, 20.141], [5.915, 3.35, 18.47], [9.27, 8.238, 23.775], [9.268, 9.673, 22.246], [0.545, 0.366, 19.445], [9.327, 9.943, 20.17], [2.262, 8.236, 23.776], [7.516, 7.089, 23.355], [7.516, 0.584, 21.766], [4.016, 0.584, 21.764], [2.267, 4.422, 22.254], [5.767, 8.237, 23.783], [9.267, 5.795, 23.724], [5.848, 4.685, 20.136], [4.456, 2.088, 19.278], [7.484, 9.84, 17.733], [9.318, 9.917, 16.715], [2.254, 8.231, 17.192], [7.666, 0.325, 19.492], [9.396, 1.049, 18.188], [7.52, 3.31, 21.959], [4.017, 5.835, 21.768], [0.52, 5.826, 21.771], [1.259, 2.64, 14.714], [0.518, 3.301, 21.961], [4.016, 7.086, 23.355], [5.764, 0.546, 23.72], [2.266, 9.671, 22.245], [9.496, 7.988, 16.358], [0.517, 8.55, 21.952], [2.27, 5.793, 23.725], [5.768, 4.426, 22.249], [3.648, 1.761, 15.178], [3.947, 0.097, 19.525], [9.676, 3.471, 16.255], [5.766, 9.674, 22.251], [9.27, 4.424, 22.252], [7.279, 6.163, 19.502], [5.513, 7.158, 19.4], [7.512, 2.309, 19.244], [2.626, 3.037, 18.863], [5.836, 10.045, 20.047], [2.265, 2.983, 23.782], [0.633, 2.443, 19.343], [4.017, 3.309, 21.964], [1.56, 6.508, 15.974], [1.955, 3.175, 17.065], [3.928, 5.982, 19.63], [3.348, 4.453, 15.257], [9.266, 0.543, 23.719], [4.018, 8.557, 21.966], [0.516, 0.577, 21.767], [0.03, 5.154, 17.781], [2.212, 9.874, 20.207], [7.516, 5.836, 21.771], [0.073, 0.706, 15.785], [1.019, 4.403, 15.897], [9.267, 2.985, 23.779], [5.765, 5.795, 23.723], [2.421, 0.984, 18.246], [7.517, 1.84, 23.348], [0.322, 5.99, 19.637], [7.516, 8.558, 21.964], [2.265, 0.541, 23.717], [4.016, 1.836, 23.35], [9.36, 3.19, 18.394], [3.906, 9.2, 18.093], [2.192, 6.945, 18.983], [8.81, 6.222, 16.713], [5.628, 1.598, 15.028], [9.157, 6.988, 19.346], [5.471, 6.994, 10.692], [7.055, 9.63, 13.597], [7.142, 6.935, 17.461], [8.389, 10.402, 14.856], [5.734, 8.557, 17.026], [1.996, 1.004, 16.143], [7.681, 4.606, 18.113], [0.629, 9.453, 17.911], [2.967, 3.064, 13.666], [4.039, 7.353, 16.216], [2.377, 9.607, 15.784], [0.146, 0.48, 12.204], [6.825, 5.047, 12.954], [9.555, 2.044, 14.322], [6.729, 7.654, 13.994], [6.001, 2.39, 16.758], [5.778, 10.105, 15.234], [3.227, 6.29, 14.755], [9.463, 4.457, 20.1], [9.84, 3.716, 12.862]]}, "structure_after_r2SCAN": {"cell_angstrom": [10.5, 10.5, 29.0], "elements": "O O O O O O Si O O O O Si O Si O O O O O O Si Si O O O Si O O Si Si O O Si O O O Si Si O O O Si O Si O Si O O O O O Si Si Si O O Si Si O Si O Si O Si O O O Si O O O Si O Hf Hf O O Hf O Hf Hf O O Hf O O Hf O O O O O Hf Hf Hf O O O O O O Hf O Hf O O O Hf O Hf O Hf Hf Hf O O Hf O O O O O O Hf O O O O O O O O Hf O O O Hf Hf O O Hf Hf O O Zr Zr O O Zr O O Y Zr O O Zr O O O O Y O O O Zr O O", "tags": "01110010100100101010101110010100001011001011010001100111001001001101110112221122112222222111111122212222122211122111112121111222112112212122211111111111111111111111111", "positions_angstrom": [[5.513, 0.102, 5.53], [9.628, 0.552, 9.749], [0.279, 6.112, 11.626], [8.619, 5.788, 14.649], [1.048, 9.253, 6.294], [4.401, 6.578, 8.419], [4.344, 3.47, 9.651], [0.268, 1.223, 5.489], [7.417, 2.643, 14.002], [9.171, 1.807, 7.475], [7.974, 6.078, 5.361], [6.667, 3.495, 12.837], [6.774, 4.021, 6.34], [9.333, 6.546, 8.103], [8.219, 10.121, 11.91], [2.059, 8.61, 8.608], [10.065, 8.644, 10.85], [5.366, 3.629, 8.421], [9.194, 6.521, 9.687], [2.837, 3.448, 8.981], [5.023, 7.786, 9.335], [8.251, 4.642, 6.14], [4.33, 4.671, 10.747], [8.459, 7.109, 12.236], [5.108, 3.177, 13.274], [6.03, 10.327, 8.544], [4.247, 4.987, 6.376], [6.433, 0.364, 10.001], [10.263, 1.562, 8.628], [2.619, 8.502, 10.138], [8.074, 7.434, 7.548], [4.642, 2.486, 6.122], [9.298, 1.867, 5.855], [9.106, 3.44, 5.418], [2.672, 1.181, 12.78], [2.879, 0.58, 6.029], [5.949, 1.396, 11.162], [0.55, 4.678, 12.322], [4.71, 0.629, 8.004], [7.489, 8.835, 5.434], [5.821, 0.575, 12.578], [4.408, 0.924, 6.414], [2.822, 6.948, 10.644], [1.756, 0.501, 11.693], [7.22, 0.104, 7.491], [4.184, 6.203, 11.244], [5.75, 8.758, 8.307], [9.016, 5.047, 7.529], [2.831, 7.26, 6.473], [1.882, 1.398, 10.356], [2.015, 9.458, 11.276], [1.318, 0.357, 6.41], [1.547, 7.996, 7.2], [1.656, 2.948, 9.988], [1.524, 5.013, 13.594], [1.675, 3.792, 11.412], [7.268, 7.373, 6.115], [4.265, 6.544, 6.797], [4.609, 2.132, 10.545], [5.257, 3.793, 6.808], [1.049, 0.831, 7.947], [7.683, 6.353, 13.464], [5.643, 7.14, 6.154], [7.098, 10.354, 5.879], [6.93, 2.698, 11.428], [4.142, 8.988, 10.014], [0.276, 7.023, 7.483], [9.594, 10.193, 11.127], [4.108, 6.291, 12.828], [0.216, 2.994, 9.266], [8.124, 0.929, 5.217], [9.619, 7.109, 11.119], [4.169, 4.458, 18.012], [0.59, 1.796, 23.076], [0.591, 7.051, 23.074], [5.843, 2.949, 23.497], [2.292, 4.56, 19.864], [5.996, 3.321, 18.2], [9.344, 8.201, 23.499], [9.341, 9.636, 21.97], [0.616, 0.339, 19.196], [9.396, 9.896, 19.898], [2.335, 8.199, 23.5], [7.59, 7.052, 23.079], [7.59, 0.547, 21.489], [4.09, 0.547, 21.487], [2.34, 4.385, 21.977], [5.841, 8.2, 23.506], [9.341, 5.758, 23.448], [5.911, 4.653, 19.867], [4.552, 2.046, 18.993], [7.542, 9.81, 17.489], [9.374, 9.915, 16.474], [2.314, 8.243, 17.0], [7.732, 0.287, 19.237], [9.459, 1.016, 17.948], [7.594, 3.273, 21.683], [4.09, 5.798, 21.492], [0.594, 5.79, 21.494], [1.302, 2.652, 14.489], [0.592, 3.264, 21.685], [4.09, 7.049, 23.078], [5.838, 0.509, 23.444], [2.339, 9.634, 21.969], [9.519, 8.011, 16.058], [0.59, 8.514, 21.676], [2.343, 5.757, 23.449], [5.842, 4.39, 21.973], [3.729, 1.803, 15.0], [4.031, 0.07, 19.27], [9.738, 3.356, 16.061], [5.84, 9.637, 21.975], [9.344, 4.387, 21.976], [7.334, 6.125, 19.266], [5.569, 7.123, 19.181], [7.57, 2.269, 18.986], [2.71, 2.993, 18.594], [5.91, 10.005, 19.792], [2.338, 2.946, 23.505], [0.713, 2.399, 19.083], [4.091, 3.272, 21.688], [1.567, 6.537, 15.819], [2.0, 3.145, 16.832], [3.995, 5.944, 19.356], [3.347, 4.444, 15.079], [9.339, 0.506, 23.443], [4.091, 8.52, 21.69], [0.59, 0.54, 21.491], [0.093, 5.108, 17.532], [2.285, 9.844, 19.934], [7.589, 5.799, 21.495], [0.153, 0.639, 15.5], [1.043, 4.382, 15.695], [9.341, 2.948, 23.502], [5.839, 5.758, 23.447], [2.501, 0.947, 17.98], [7.591, 1.803, 23.072], [0.412, 5.935, 19.38], [7.59, 8.521, 21.688], [2.339, 0.504, 23.441], [4.089, 1.799, 23.073], [9.41, 3.14, 18.15], [3.996, 9.183, 17.853], [2.25, 6.921, 18.763], [8.907, 6.257, 16.574], [5.688, 1.566, 14.789], [9.246, 6.918, 19.016], [5.524, 6.981, 10.65], [7.074, 9.553, 13.482], [7.203, 6.915, 17.268], [8.368, 10.436, 14.682], [5.803, 8.511, 16.772], [2.064, 0.98, 15.881], [7.749, 4.577, 17.866], [0.682, 9.426, 17.661], [3.02, 3.093, 13.48], [4.08, 7.271, 16.112], [2.475, 9.584, 15.559], [0.157, 0.472, 12.154], [6.901, 5.086, 12.802], [9.592, 2.022, 14.119], [6.767, 7.588, 14.024], [6.11, 2.341, 16.516], [5.78, 10.057, 15.039], [3.236, 6.299, 14.631], [9.534, 4.418, 19.846], [9.836, 3.747, 12.705]]}, "run_times": ["melt and quench of 2 cells with the learned potential PET-MAD, 64 runs (167 atoms): 2,131 to 6,857 s each on 4 vCPUs (AMD EPYC, Intel Xeon).", "r²SCAN relaxation, 127 runs (167 atoms): 118 to 1,053 s each on 16 vCPUs (AMD EPYC, Intel Xeon).", "HSE06 single point, 4 runs (167 atoms): 379 to 1,100 s each on 16 vCPUs (AMD EPYC)."]}